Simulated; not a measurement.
{"formula": "RbAgNdCl5", "space_group": "C2/c", "property": "refractive index and optical absorption", "method": {"name": "r²SCAN+rVV10 by independent particles, moved to HSE06's gap, without excitons, local fields, phonons or spin–orbit coupling", "program": "our DFT code", "known_error": "We have no test with 4f electrons held in the core, and in our tests on 54 other crystals with direct gaps over 1.2 eV, it missed the refractive index measured below the gap by 3% on average."}, "notes": ["The 4f electrons of Nd are held in the core, so every transition from or to them is missing, and the real crystal can absorb light below these onsets.", "The onsets rest on HSE06's gap, which is too narrow in such halides, and leave out excitons, which lower a real edge and so take back part of that error. In our tests on five, that gap lay from 1.5 eV under the measured edge of absorption to 0.3 above it.", "The remaining notes are on the crystal's structure and ground state.", "Nd is calculated as trivalent, with its 4f electrons held in the core, so their moment and levels are left out. Its PAW file is pslibrary's, regenerated with an added f projector that was set by agreement with VASP.", "r²SCAN+rVV10 puts Cu's and Ag's filled d levels too high, so such a compound's gap is typically 1 to 2 eV too narrow, and can close."], "values": {"refractive_index_at_long_wavelengths": 1.72, "electronic_permittivity": 2.95, "refractive_index_at_589_nm": 1.75, "refractive_index_at_589_nm_by_polarisation": {"at 30° from c": 1.72, "at 47° from a": 1.75, "along b": 1.76}, "birefringence_at_long_wavelengths": 0.036, "birefringence_at_589_nm": 0.042, "abbe_number": 34, "onset_of_direct_absorption_at_1_per_μm_eV": 4.99, "onset_above_band_gap_eV": 0.21, "onset_of_direct_absorption_at_10_per_μm_eV": 5.33, "direct_absorption_at_589_nm_per_μm": 0, "efficiency_of_an_ideal_solar_cell_0.5_μm_thick_by_direct_absorption_percent": 0.0}, "structure": {"cell": {"a": 8.579, "b": 12.284, "c": 9.908, "beta": 107.3}, "sites": [["Rb", "4e", 0, 0.3624, 0.25], ["Ag", "4e", 0, 0.6694, 0.25], ["Nd", "4a", 0, 0, 0], ["Cl", "4e", 0, 0.0957, 0.25], ["Cl", "8f", 0.1224, 0.1956, 0.61], ["Cl", "8f", 0.1845, 0.4335, 0.9641]], "relaxed_in": "r²SCAN+rVV10", "starting_structure": "a calculated one from the Alexandria database"}, "ground_state": {"method": "r²SCAN+rVV10", "program": "our DFT code", "energy_above_hull_meV_per_atom": 93, "magnetic_order_without_4f_moments": "none"}, "notes_on_the_results": {"notes": ["Every transition is moved up by 1.02 eV, which makes the least direct gap 4.78 eV, as in HSE06. That is also its band gap.", "The transition across r²SCAN+rVV10's least direct gap, at Γ, is weak: its Kane energy 2|p|²/m is 0.35 eV, as a mean over polarisations. The first transition at that point whose mean Kane energy is 1 eV or more lies 1.97 eV higher.", "Some polarisation reaches 1 per μm at 4.82 eV, and at 5.10 eV all of them do, a spread of 0.28 eV. The first polarisation lies along a and the last at 5° from c, 77° apart.", "Up to 12 eV, the mean ε₂, smoothed by 0.1 eV, has peaks of 1.8 at 5.7 eV, 2.8 at 8.0 eV and 3.5 at 9.4 eV."]}, "run_times": {"this_property": ["Our DFT code, HSE06 single point with band energies (16 atoms, 12 k-points, bands at 4 k-points): 3.0 min on 16 vCPUs (Intel Xeon).", "Our DFT code, r²SCAN+rVV10 single point with independent-particle optics (16 atoms, 45 k-points, 171 bands, k·p interpolation between the k-points): 29 s on 16 vCPUs (Intel Xeon).", "Our DFT code, r²SCAN+rVV10 single point with independent-particle optics (16 atoms, 45 k-points, 1 k-point for the optics, 52 empty bands): 25 s on 16 vCPUs (Intel Xeon).", "Together these used 62 vCPU-minutes."]}}